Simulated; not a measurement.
{"formula": "La2ZnScSe5", "space_group": "Cmc2_1", "property": "plasma frequency and Fermi velocity", "method": {"name": "r²SCAN", "program": "The DFT code and BoltzTraP2 26.3.1", "known_error": "In our tests on 28 metals, its plasma frequencies missed the measured ones by 13% in the median and were mostly too high, most of all in the magnets Fe and FeSn, at 1.7 and 2.6 times the measured."}, "notes": ["BoltzTraP2 interpolated the bands from 605 irreducible k-points. The sums over the Fermi surface are at 300 K, without spin–orbit coupling. The plasma frequency is Drude's, unscreened. All electrons are taken to have one mean free path λ, which isn't calculated. Correlations that make electrons heavier are left out."], "values": {"plasma_frequency_eV": 2.13, "rms_fermi_velocity_1e5_m_per_s": 4.38, "resistivity_times_mean_free_path_1e-16_ohm_m2": 49.6, "lowest_plasma_frequency_eV": 0.64, "highest_plasma_frequency_eV": 2.89, "resistivity_times_mean_free_path_along_best_axis_1e-16_ohm_m2": 28.0, "resistivity_times_mean_free_path_along_worst_axis_1e-16_ohm_m2": 503}, "structure": {"cell": {"a": 4.049, "b": 17.654, "c": 12.353}, "sites": [["La", "4a", 0, 0.1176, 0], ["La", "4a", 0, 0.1319, 0.3749], ["Zn", "4a", 0, 0.4445, 0.2405], ["Sc", "4a", 0, 0.1997, 0.6714], ["Se", "4a", 0, 0.0471, 0.6349], ["Se", "4a", 0, 0.2906, 0.0228], ["Se", "4a", 0, 0.3101, 0.3249], ["Se", "4a", 0, 0.353, 0.6836], ["Se", "4a", 0, 0.4964, 0.9143]], "relaxed_in": "r²SCAN", "starting_structure": "a calculated one from the Alexandria database"}, "ground_state": {"method": "r²SCAN", "program": "dft", "energy_above_hull_meV_per_atom": 61, "magnetic_order": "none"}, "notes_on_the_results": {"notes": ["The plasma frequency is 2.89 eV along a, 2.20 along c and 0.64 along b, with a root mean square of 2.13. On their own k-mesh, these sums have 0.22 states per eV and atom at the Fermi level.", "The resistivity times λ is 28.0 × 10⁻¹⁶ Ω m² along a, 43.8 along c and 503 along b, with a harmonic mean of 49.6."]}, "run_times": {"this_property": ["r²SCAN single point with band energies, 7 runs (18 atoms, 120 k-points): from 57 s (bands at 48 k-points) to 4.3 min (bands at 605 k-points) on 16 vCPUs, summing to 16 min.", "BoltzTraP2, band interpolation and Boltzmann transport, 4 runs (18 atoms, 6 bands): from 3 s (48 irreducible k-points) to 5 s (605 irreducible k-points) on 4 vCPUs (AMD EPYC), summing to 15 s.", "Together these used 4.4 vCPU-hours."]}}